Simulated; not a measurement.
{"series": "H in the O vacancy + H on a nearby anion → the vacancy + H₂, in a cell of charge +2, at the vacancy that O73 leaves in a stack of amorphous Al₂O₃ on amorphous InGa₃Zn₂O₈, and in stacks made from the same glass, by the channel's share of In among In and Ga", "what_changes": "the channel's share of In among In and Ga, and with it the glass's own bonds and built-in field, as it rearranged when its cations were replaced. So a change between members is partly an accident of this small cell, and needn't have the sign of the mean over a film", "about": "These values are gathered from the members' own records, and the series may have further members that aren't given here. A pair of members is compared in the methods that have both. The methods disagree on it if two put it in opposite orders, each by more than any stated margin, and it's otherwise too close to tell if one is within that margin. Signs are counted likewise. A percentage is null where the mean size is within the margin. Agreement between methods doesn't show that they're right.", "quantities": [{"quantity": "the barrier from the start, in eV", "methods_and_checks": ["Plane-wave PAW DFT, with waves that fade out about a cutoff of 510 eV and end at 561, the one k-point (¼, ¼, ¼) and 0.01 eV of Gaussian smearing. A learned potential proposed each route, and r²SCAN and HSE06 each relaxed its ends and its elastic band, unless a member's note says otherwise. The other hybrids are single points on HSE06's path, and the other functionals on r²SCAN's. Each member has its own lowest route, so the partner atoms can differ, as well as what the series changes. A route has a start and an end. Each is this route's own local minimum, with the reactants or the products side by side, and their lowest form can lie well under it. Against 10 measured activation energies of H₂'s reaction with dangling bonds and of the H's loss, with zero-point terms, HSE06 was 0.35 eV off on average (16% of their size). That missed our marks, but beat predicting no change between like cases. The others' mean misses were: HISS 0.36 eV (17%), r²SCAN 0.39 eV (18%). At the Si and Ge of a channel, its barriers counted from H₂ in the gas were on average 0.33 eV too low (21%), and its energies to free an H atom 0.48 eV too high (18%). Some of the measured barriers count from H₂ dissolved in the oxide, which could move that first error by 0.1 eV (6%) either way. Those are all in Si, SiGe, SiC or SiO₂, and no other material's, passivant's or step's energy was checked."], "members": [{"member": "25%: a vacancy of O, with amorphous InGa₃Zn₂O₈", "HSE06": 1.11, "HISS": 1.19, "r²SCAN": 1.04}, {"member": "50%: a vacancy of O, with amorphous InGaZnO₄", "note": "In HSE06 and r²SCAN an atom over 5 Å away moves by over 0.4 Å between the ends, so the energies may include a change in the stack itself. In r²SCAN the program warned that an end may lie above its minimum, which would make the barrier from it too low. In r²SCAN another route's start, with the reactants placed otherwise, lies 0.40 eV under this one's, so the barrier from there is that much higher. The two paths differ in whether In22–O65, In39–O72 and In21–O72 change, so some of the functionals' spread may come from that.", "HSE06": 0.3, "HISS": 0.39, "r²SCAN": 0.21}, {"member": "75%: a vacancy of O, with amorphous In₃GaZn₂O₈", "note": "In r²SCAN another route's start, with the reactants placed otherwise, lies 0.14 eV under this one's, so the barrier from there is that much higher. The two paths differ in whether Zn46–O92 and In35–O65 change, so some of the functionals' spread may come from that.", "HSE06": 0.81, "HISS": 0.88, "r²SCAN": 0.7}], "agreement": {"margin": 0.05, "all methods": {"on_each_member's_sign": {"agree": 3, "disagree": 0}, "on_each_pair's_order": {"agree": 3, "disagree": 0}}, "HISS against HSE06": {"on_each_member's_sign": {"agree": 3, "disagree": 0}, "on_each_pair's_order": {"agree": 3, "disagree": 0}, "mean_difference": 0.08, "mean_absolute_difference_as_percent_of_the_mean_size": 10.8, "mean_absolute_difference_in_changes_between_members_as_percent_of_their_mean_size": 2.5}, "r²SCAN against HSE06": {"on_each_member's_sign": {"agree": 3, "disagree": 0}, "on_each_pair's_order": {"agree": 3, "disagree": 0}, "mean_difference": -0.09, "mean_absolute_difference_as_percent_of_the_mean_size": 12.2, "mean_absolute_difference_in_changes_between_members_as_percent_of_their_mean_size": 4.9}}}, {"quantity": "the reverse barrier, in eV", "methods_and_checks": ["Plane-wave PAW DFT, with waves that fade out about a cutoff of 510 eV and end at 561, the one k-point (¼, ¼, ¼) and 0.01 eV of Gaussian smearing. A learned potential proposed each route, and r²SCAN and HSE06 each relaxed its ends and its elastic band, unless a member's note says otherwise. The other hybrids are single points on HSE06's path, and the other functionals on r²SCAN's. Each member has its own lowest route, so the partner atoms can differ, as well as what the series changes. A route has a start and an end. Each is this route's own local minimum, with the reactants or the products side by side, and their lowest form can lie well under it. Against 10 measured activation energies of H₂'s reaction with dangling bonds and of the H's loss, with zero-point terms, HSE06 was 0.35 eV off on average (16% of their size). That missed our marks, but beat predicting no change between like cases. The others' mean misses were: HISS 0.36 eV (17%), r²SCAN 0.39 eV (18%). At the Si and Ge of a channel, its barriers counted from H₂ in the gas were on average 0.33 eV too low (21%), and its energies to free an H atom 0.48 eV too high (18%). Some of the measured barriers count from H₂ dissolved in the oxide, which could move that first error by 0.1 eV (6%) either way. Those are all in Si, SiGe, SiC or SiO₂, and no other material's, passivant's or step's energy was checked."], "members": [{"member": "25%: a vacancy of O, with amorphous InGa₃Zn₂O₈", "HSE06": 0.57, "HISS": 0.61, "r²SCAN": 0.58}, {"member": "50%: a vacancy of O, with amorphous InGaZnO₄", "note": "In HSE06 and r²SCAN an atom over 5 Å away moves by over 0.4 Å between the ends, so the energies may include a change in the stack itself. In r²SCAN the program warned that an end may lie above its minimum, which would make the barrier from it too low. In r²SCAN another route's start, with the reactants placed otherwise, lies 0.40 eV under this one's, so the barrier from there is that much higher. The two paths differ in whether In22–O65, In39–O72 and In21–O72 change, so some of the functionals' spread may come from that.", "HSE06": 0.75, "HISS": 0.84, "r²SCAN": 0.75}, {"member": "75%: a vacancy of O, with amorphous In₃GaZn₂O₈", "note": "In r²SCAN another route's start, with the reactants placed otherwise, lies 0.14 eV under this one's, so the barrier from there is that much higher. The two paths differ in whether Zn46–O92 and In35–O65 change, so some of the functionals' spread may come from that.", "HSE06": 0.72, "HISS": 0.91, "r²SCAN": 0.6}], "agreement": {"margin": 0.05, "all methods": {"on_each_member's_sign": {"agree": 3, "disagree": 0}, "on_each_pair's_order": {"agree": 1, "disagree": 1, "too_close_to_tell": 1}}, "HISS against HSE06": {"on_each_member's_sign": {"agree": 3, "disagree": 0}, "on_each_pair's_order": {"agree": 2, "disagree": 0, "too_close_to_tell": 1}, "mean_difference": 0.107, "mean_absolute_difference_as_percent_of_the_mean_size": 15.7, "mean_absolute_difference_in_changes_between_members_as_percent_of_their_mean_size": 83.3}, "r²SCAN against HSE06": {"on_each_member's_sign": {"agree": 3, "disagree": 0}, "on_each_pair's_order": {"agree": 1, "disagree": 0, "too_close_to_tell": 2}, "mean_difference": -0.0367, "mean_absolute_difference_as_percent_of_the_mean_size": 6.4, "mean_absolute_difference_in_changes_between_members_as_percent_of_their_mean_size": 72.2}}}, {"quantity": "the reaction energy, in eV", "methods_and_checks": ["Plane-wave PAW DFT, with waves that fade out about a cutoff of 510 eV and end at 561, the one k-point (¼, ¼, ¼) and 0.01 eV of Gaussian smearing. A learned potential proposed each route, and r²SCAN and HSE06 each relaxed its ends and its elastic band, unless a member's note says otherwise. The other hybrids are single points on HSE06's path, and the other functionals on r²SCAN's. Each member has its own lowest route, so the partner atoms can differ, as well as what the series changes. A route has a start and an end. Each is this route's own local minimum, with the reactants or the products side by side, and their lowest form can lie well under it. Against 10 measured activation energies of H₂'s reaction with dangling bonds and of the H's loss, with zero-point terms, HSE06 was 0.35 eV off on average (16% of their size). That missed our marks, but beat predicting no change between like cases. The others' mean misses were: HISS 0.36 eV (17%), r²SCAN 0.39 eV (18%). At the Si and Ge of a channel, its barriers counted from H₂ in the gas were on average 0.33 eV too low (21%), and its energies to free an H atom 0.48 eV too high (18%). Some of the measured barriers count from H₂ dissolved in the oxide, which could move that first error by 0.1 eV (6%) either way. Those are all in Si, SiGe, SiC or SiO₂, and no other material's, passivant's or step's energy was checked."], "members": [{"member": "25%: a vacancy of O, with amorphous InGa₃Zn₂O₈", "HSE06": 0.54, "HISS": 0.58, "r²SCAN": 0.45}, {"member": "50%: a vacancy of O, with amorphous InGaZnO₄", "note": "In HSE06 and r²SCAN an atom over 5 Å away moves by over 0.4 Å between the ends, so the energies may include a change in the stack itself. In r²SCAN the program warned that an end may lie above its minimum, which would make the barrier from it too low. In r²SCAN another route's start, with the reactants placed otherwise, lies 0.40 eV under this one's, so the barrier from there is that much higher. The two paths differ in whether In22–O65, In39–O72 and In21–O72 change, so some of the functionals' spread may come from that.", "HSE06": -0.45, "HISS": -0.45, "r²SCAN": -0.54}, {"member": "75%: a vacancy of O, with amorphous In₃GaZn₂O₈", "note": "In r²SCAN another route's start, with the reactants placed otherwise, lies 0.14 eV under this one's, so the barrier from there is that much higher. The two paths differ in whether Zn46–O92 and In35–O65 change, so some of the functionals' spread may come from that.", "HSE06": 0.09, "HISS": -0.04, "r²SCAN": 0.1}], "agreement": {"margin": 0.05, "all methods": {"on_each_member's_sign": {"agree": 2, "disagree": 0, "too_close_to_tell": 1}, "on_each_pair's_order": {"agree": 3, "disagree": 0}}, "HISS against HSE06": {"on_each_member's_sign": {"agree": 2, "disagree": 0, "too_close_to_tell": 1}, "on_each_pair's_order": {"agree": 3, "disagree": 0}, "mean_difference": -0.03, "mean_absolute_difference_as_percent_of_the_mean_size": 15.7, "mean_absolute_difference_in_changes_between_members_as_percent_of_their_mean_size": 17.2}, "r²SCAN against HSE06": {"on_each_member's_sign": {"agree": 3, "disagree": 0}, "on_each_pair's_order": {"agree": 3, "disagree": 0}, "mean_difference": -0.0567, "mean_absolute_difference_as_percent_of_the_mean_size": 17.6, "mean_absolute_difference_in_changes_between_members_as_percent_of_their_mean_size": 10.1}}}]}